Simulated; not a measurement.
{"formula": "Sn2Ta2O7", "space_group": "Fd-3m", "property": "the band gap in LAK, TASK, mTASK or HLE17, semilocal stand-ins for a hybrid", "method": {"name": "a meta-GGA made for gaps, starting from the crystal as relaxed in r²SCAN", "program": "VASP 6.6.1", "settings": {"functional": "TASK"}, "run_in": "TASK", "in_general": "Each meta-GGA is self-consistent on the ground state's structure and magnetic order, without spin–orbit coupling. Against measured gaps, our mean signed errors for s–p semiconductors and for insulators over 4.5 eV were: TASK +0.1 and −0.5 eV, mTASK +0.4 and +0.5, LAK −0.2 and −2.4, HLE17 −0.3 and −1.7, and r²SCAN −0.6 and −2.5. All were low for oxides with empty d shells, and TASK averaged −0.7 in oxides and fluorides. VASP gives the levels, and our own scripts find the band edges. Any check in GPAW calls Libxc through a wrapper of our own for LAK and HLE17, and makes some of its PAW files afresh."}, "values": {"band_gap_in_TASK_in_eV": 1.91, "excess_of_the_least_direct_gap_over_the_band_gap_in_TASK_in_eV": 0.21}, "structure": {"origin_choice": 2, "cell": {"a": 10.629}, "sites": [["Sn", "16c", 0, 0, 0], ["Ta", "16d", 0.5, 0.5, 0.5], ["O", "8a", 0.125, 0.125, 0.125], ["O", "48f", 0.4377, 0.125, 0.125]], "relaxed_in": "r²SCAN", "starting_structure": "a calculated one from the Materials Project"}, "notes_on_the_results": {"notes": ["Band gap in TASK, by VASP, on the structure that r²SCAN gave: 1.91 eV, indirect, from L to Γ. The least direct gap is 2.12 eV, at Γ.", "Band gap in r²SCAN itself, by our DFT code in the ground state: 1.65 eV, indirect, from L to Γ."]}, "run_times": {"this_calculation": ["VASP, TASK ground state and band-edge search (22 atoms, 3×3×3 k-mesh): 5.5 min on 16 vCPUs (Intel Xeon)."]}}